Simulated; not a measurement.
{"formula": "Pb2ScTaO6", "space_group": "Fm-3m", "property": "Seebeck coefficient against doping and temperature", "of": {"carriers": "holes"}, "method": {"name": "Boltzmann equation at a constant relaxation time, on HSE06's bands with spin–orbit coupling", "program": "The DFT code and BoltzTraP2 26.3.1", "known_error": "In our only tests with gaps over 1 eV in r²SCAN, on three oxides and TiCoSb, whose gaps reach 2.2 eV, it fell short of all 14 measured coefficients, typically by a third. Our tests had bands that were fitted to HSE06's levels at fewer k-points."}, "notes": ["Each mass is that of one parabolic band with as many holes and the same conductivity or Seebeck coefficient.", "While one sign of carrier conducts, the coefficient depends on how the relaxation time changes with energy, and not on its length. The second set of values has scattering in proportion to the density of states, which in doped crystals missed measurements by more, nearly always falling short, and sometimes had the wrong sign.", "Doping only moves the Fermi level in the static crystal's bands, which is crude at 10²¹ per cm³. Phonon drag and polarons are left out, and whether the crystal can be so doped or so heated isn't calculated.", "The remaining notes are on the crystal's structure and ground state.", "A real form can lie above another if it is made at high pressure or temperature. DFT can also misrank two forms, as r²SCAN puts rutile above anatase, and hcp Co above bcc.", "In a wide-gap oxide of Ti, V, Nb, Ta, Mo or W, the gap in r²SCAN is typically 0 to 15% below the measured edge of absorption, by our tests.", "With spin–orbit coupling a gap in r²SCAN is usually too narrow, so it needn't be nearer the real one than the gap without."], "caution": "Some of these results are doubtful; see the notes after them.", "structure": {"cell": {"a": 8.132}, "sites": [["Pb", "8c", 0.25, 0.25, 0.25], ["Sc", "4a", 0, 0, 0], ["Ta", "4b", 0.5, 0.5, 0.5], ["O", "24e", 0.2563, 0, 0]], "relaxed_in": "r²SCAN", "starting_structure": "a calculated one from the Materials Project"}, "values": {"net_doping_per_cm3": [1e+18, 1e+19, 1e+20, 1e+21], "seebeck_coefficient_microvolt_per_K": {"300 K": [504, 308, 132, 40], "600 K": [602, 404, 216, 98], "900 K": [680, 483, 292, 150]}, "seebeck_coefficient_with_scattering_by_density_of_states_microvolt_per_K": {"300 K": [455, 260, 92, -11], "600 K": [543, 345, 158, 6], "900 K": [599, 401, 208, 39]}, "conductivity_over_relaxation_time_1e18_per_ohm_m_s": {"300 K": [0.058, 0.58, 5.5, 41], "600 K": [0.052, 0.52, 5.0, 37], "900 K": [0.043, 0.43, 4.2, 32]}, "fermi_level_below_the_valence_band_top_eV": {"300 K": [-0.09, -0.02, 0.06, 0.28], "600 K": [-0.23, -0.11, 0.02, 0.24], "900 K": [-0.41, -0.23, -0.04, 0.19]}, "conductivity_mass_in_electron_masses": {"300 K": [0.49, 0.49, 0.51, 0.68], "600 K": [0.54, 0.54, 0.56, 0.76], "900 K": [0.65, 0.65, 0.67, 0.87]}, "seebeck_mass_in_electron_masses": {"300 K": [1.1, 1.1, 1.1, 1.4], "600 K": [1.2, 1.2, 1.2, 1.7], "900 K": [1.4, 1.4, 1.5, 2.0]}, "highest_power_factor_over_relaxation_time_1e10_W_per_m_K2_s": {"300 K": 9.7, "600 K": 35, "900 K": 73}, "doping_at_that_power_factor_per_cm3": {"300 K": 9e+19, "600 K": 1e+21, "900 K": 1e+21}, "seebeck_coefficient_at_that_power_factor_microvolt_per_K": {"300 K": 137, "600 K": 98, "900 K": 150}, "with_a_coefficient_of_at_least_100_microvolt_per_K": {"highest_power_factor_over_relaxation_time_1e10_W_per_m_K2_s": {"600 K": 34}, "doping_at_that_power_factor_per_cm3": {"600 K": 9e+20}, "seebeck_coefficient_at_that_power_factor_microvolt_per_K": {"600 K": 100}}, "gap_of_these_bands_eV": 3.26}, "ground_state": {"method": "r²SCAN", "program": "dft", "energy_above_hull_meV_per_atom": 37, "magnetic_order": "none"}, "notes_on_the_results": {"notes": ["HSE06's levels were calculated at every k-point. A rough fit to them, from r²SCAN's bands, served only to choose the first of those k-points.", "The bands have a gap of 3.26 eV, against a gap of 2.66 eV in r²SCAN with spin–orbit coupling.", "Within 0.3 eV of their top, the valence bands have maxima at X (3 valleys). Valleys with a barrier of under 15 meV between them count as one. Where two bands cross, the interpolation can make the crossing look like a valley.", "The sums count the calculated bands' states within 1.2 eV of the band edges, with BoltzTraP2's limit on the Fermi function's argument (fd._FD_XMAX) set to 60. For the second set, our script finds the mean squared velocity at each energy in bins of 0.005 meV, on up to eight randomly shifted k-meshes.", "BoltzTraP2 interpolated the bands from 78 k-points that symmetry leaves distinct, and misses further points near the edges by about 2 meV. As a check, the sums were repeated with those further points in the interpolation, with other random shifts. That changes the given tables of Seebeck coefficients and conductivities by 1% or less, with a coefficient's size taken as at least 86 μV/K and at most 500.", "The highest power factor is sought among the dopings of 10¹⁷ to 10²¹ per cm³ that give the coefficient the carriers' own sign, and leave the Fermi level within 0.5 eV of the gap. At 600 and 900 K it is still rising at one of those limits. At 600 K its coefficient is under 100 μV/K in size, so the carriers' own conduction of heat would leave a poor thermoelectric.", "The remaining notes are on the crystal's structure and ground state.", "Another structure of this formula, one from our own calculations in space group R3, lies 25 meV per atom below the crystal."]}, "run_times": {"this_property": ["r²SCAN+SOC single point with band energies, 2 runs (10 atoms, 4×4×4 k-mesh): 5 s (bands at 4 k-points) and 9 s (bands at 20 k-points) on 4 vCPUs (AMD EPYC).", "r²SCAN+SOC single point with band energies, 2 runs (10 atoms, 4×4×4 k-mesh): 9 s (bands at 29 k-points) and 15 s (bands at 93 k-points) on 16 vCPUs (AMD EPYC).", "Gaussian-process model of a hybrid's correction to the bands, 5 runs: 1 to 2 s each on 4 vCPUs (AMD EPYC), summing to 9 s.", "HSE06+SOC single point with band energies, 4 runs (10 atoms, 3×3×3 k-mesh, light settings): from 34 s (bands at 13 k-points) to 50 s (bands at 27 k-points) on 16 vCPUs (AMD EPYC), summing to 2.7 min.", "HSE06+SOC single point with band energies, 2 runs (10 atoms, 3×3×3 k-mesh, light settings): 38 s (bands at 6 k-points) and 7.2 min (bands at 100 k-points) on 16 vCPUs (Intel Xeon).", "BoltzTraP2, band interpolation and Boltzmann transport, 2 runs (10 atoms, 8 bands): 18 s (78 irreducible k-points) and 18 s (106 irreducible k-points) on 4 vCPUs (AMD EPYC).", "BoltzTraP2, band interpolation and search for valleys (10 atoms, 8 bands, 78 irreducible k-points): 3 s on 4 vCPUs (AMD EPYC).", "Together these used 3.0 vCPU-hours."]}}